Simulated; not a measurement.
{"formula": "Mn3TiO6", "space_group": "P1", "property": "magnetic ordering temperature, exchange couplings and magnons", "method": {"name": "r²SCAN linear response, with a classical Monte Carlo", "program": "The DFT code and UppASD 6.0.2"}, "notes": ["These values belong to the calculated collinear order, which may well not be the real one, and another order would have others.", "The spins are turned slightly, with all the electrons free to relax, and the energy is mapped on E = −Σ J e·e over pairs of unit vectors, so a positive J favours parallel spins.", "The response leaves out the U with which the crystal was relaxed.", "The model leaves out anisotropy, which can hold a collinear order against a small gain.", "The Curie–Weiss temperature is much rougher than an ordering temperature, and can have the wrong sign where couplings compete.", "A coupling's neighbours are the number of such pairs that an atom of its first site has, on average.", "An element's sites are numbered as they come in the structure.", "The remaining notes are on the crystal's structure and ground state.", "In our tests on oxides, the gap in r²SCAN with a U missed measured ones by 0.5 eV on average, and was about as often too wide as too narrow.", "r²SCAN+U can choose the wrong magnetic order, or give one to a crystal that really has none.", "With a U, an order of the d orbitals can distort a crystal far more than it really does."], "caution": "Some of these results are doubtful; see the notes after them.", "structure": {"cell": {"a": 6.001, "b": 6.006, "c": 6.075, "alpha": 93.05, "beta": 91.7, "gamma": 91.95}, "sites": [["Mn", "1a", 0, 0, 0], ["Mn", "1a", 0.1125, 0.1483, 0.5004], ["Mn", "1a", 0.2653, 0.6188, 0.8072], ["Mn", "1a", 0.4765, 0.3258, 0.1616], ["Mn", "1a", 0.5952, 0.8406, 0.2829], ["Mn", "1a", 0.7535, 0.5136, 0.6513], ["Ti", "1a", 0.0364, 0.5776, 0.2371], ["Ti", "1a", 0.5455, 0.0715, 0.7313], ["O", "1a", 0.1025, 0.2783, 0.1261], ["O", "1a", 0.144, 0.5069, 0.5248], ["O", "1a", 0.2282, 0.9957, 0.775], ["O", "1a", 0.3358, 0.6624, 0.117], ["O", "1a", 0.4132, 0.1157, 0.4198], ["O", "1a", 0.4971, 0.3969, 0.8115], ["O", "1a", 0.5959, 0.7785, 0.628], ["O", "1a", 0.6526, 0.0451, 0.0196], ["O", "1a", 0.739, 0.5097, 0.3112], ["O", "1a", 0.8365, 0.2064, 0.6467], ["O", "1a", 0.9594, 0.6761, 0.9139], ["O", "1a", 0.9754, 0.8925, 0.3035]], "relaxed_in": "r²SCAN+U (U = 1.7 eV on Mn and 1.4 eV on Ti)", "starting_structure": "a calculated one from the Alexandria database"}, "values": {"curie_temperature_K": null, "mean_field_temperature_K": null, "curie_weiss_temperature_K": 20, "model_keeps_the_order": false, "magnon_bandwidth_meV": null, "mean_spins_with_what_they_induce_μB": {"Mn1": 4.05, "Mn2": 4.14, "Mn6": 4.09, "Mn3": 4.09, "Mn4": 4.83, "Mn5": 4.79}, "chief_couplings": [{"pair": "Mn1–Mn3", "distance_Å": 3.04, "neighbours": 1, "J_meV": 6.9}, {"pair": "Mn3–Mn4", "distance_Å": 3.12, "neighbours": 1, "J_meV": 1.1}, {"pair": "Mn4–Mn5", "distance_Å": 3.14, "neighbours": 1, "J_meV": -2.1}, {"pair": "Mn1–Mn2", "distance_Å": 3.17, "neighbours": 1, "J_meV": 8.7}, {"pair": "Mn1–Mn2", "distance_Å": 3.29, "neighbours": 1, "J_meV": 8.5}, {"pair": "Mn1–Mn5", "distance_Å": 3.17, "neighbours": 1, "J_meV": 2.2}, {"pair": "Mn6–Mn3", "distance_Å": 3.18, "neighbours": 1, "J_meV": 9.7}, {"pair": "Mn6–Mn3", "distance_Å": 3.22, "neighbours": 1, "J_meV": 8.2}, {"pair": "Mn2–Mn5", "distance_Å": 3.73, "neighbours": 1, "J_meV": 11.9}, {"pair": "Mn2–Mn5", "distance_Å": 3.73, "neighbours": 1, "J_meV": -3.9}, {"pair": "Mn1–Mn4", "distance_Å": 3.88, "neighbours": 1, "J_meV": -11.9}, {"pair": "Mn6–Mn4", "distance_Å": 3.48, "neighbours": 1, "J_meV": -7.8}]}, "ground_state": {"method": "r²SCAN+U", "program": "dft", "energy_above_hull_meV_per_atom": 74, "magnetic_order": "ferromagnetic"}, "notes_on_the_results": {"notes": ["In this calculation it is an insulator, with a gap of 0.22 eV. That is judged on a k-mesh, between whose points so narrow a gap may close. The moments on Ti2 (0.25 μB), Ti1 (0.24 μB), O1 (0.13 μB), O12 (0.15 μB), O2 (0.14 μB), O9 (0.15 μB), O4 (0.12 μB), O7 (0.11 μB), O6 (0.12 μB), O5 (0.11 μB), O8 (0.15 μB) and O3 (0.13 μB) count as induced, and not as spins. Induced moments are by Hirshfeld's partitioning.", "All of one atom's couplings add up to: Mn1 +11.2, Mn2 +15.9, Mn6 +18.3, Mn3 +9.73, Mn4 −26.9, Mn5 +11.8 meV. The model fades them out between 7 and 14 Å, and each sum is of the faded ones, though the chief couplings are given whole. Couplings that aren't listed change these sums markedly.", "Cooled in UppASD, the model ends in a spiral or canted state, 11 meV per spin below this order. That gain is 76.8% of the cooled state's energy. In that state the Mn6–Mn4 pairs at 3.48 Å that are parallel in this order have a mean cosine of −1.00, and the Mn1–Mn4 pairs at 3.88 Å that are parallel in this order have a mean cosine of −0.98.", "In a classical Monte Carlo (UppASD) the cooled state orders at 41 K, against 117 K in mean field. Since that state isn't the collinear order that was calculated, neither of its temperatures is given as a value. Couplings from small turns may not hold so far from the calculated order, so they suggest only that turning some spins would lower it.", "The response is on a k-mesh of 128 points, with a smearing of 0.05 eV.", "With the same couplings, quantum spins that all had one S would have mean-field and Curie–Weiss temperatures (S + 1)/S times as large as these classical ones. But the model's moments differ in size, and if the real spins do too, no such factor holds.", "For Cr, Mn, Fe and Ni, r²SCAN's couplings are usually too strong (judging by Alaei et al., arXiv:2504.15764). Classical spins order too low, which partly hides that in the temperature.", "The remaining notes are on the crystal's structure and ground state.", "The crystal's relaxation began in space group R-3 with 20 atoms in the primitive cell, and didn't keep that symmetry.", "The gap depends on the magnetic order: on the k-points of the final runs in r²SCAN+U, an order with opposed spins at +7.5 meV per Mn has a gap about 0.3 eV wider than the given order's."]}, "run_times": {"this_property": ["r²SCAN single point (20 atoms, 90 k-points, spin-polarised, light settings): 40 s on 16 vCPUs (AMD EPYC).", "r²SCAN single point with exchange couplings (20 atoms, 128 k-points, spin-polarised): 23 min on 16 vCPUs (Intel Xeon).", "UppASD, classical Heisenberg Monte Carlo temperature scan with the model's ground state (6 spins and 938 couplings per cell, supercells of some thousands of spins): 6.8 min on 2 vCPUs (AMD EPYC).", "Together these used 6.6 vCPU-hours."]}}